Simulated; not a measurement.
{"formula": "K3PdRh3O8", "space_group": "R-3m", "property": "electric field gradients and quadrupole couplings", "method": {"name": "r²SCAN", "program": "dft", "known_error": "In our tests on 74 crystals, 83 quadrupole couplings of various elements lay typically 10% from the measured ones, and within 25% four times in five, though small ones can be far off."}, "notes": ["The gradients are for atoms at rest. Vzz is the tensor's principal value of largest size. A coupling is the size of eQVzz/h, for the isotope's tabulated quadrupole moment Q (Stone, IAEA, INDC(NDS)-0833, 2021). A site's number counts its element's sites in the structure's order."], "caution": "Some of these results are doubtful; see the notes after them.", "structure": {"cell": {"a": 6.255, "c": 17.679}, "sites": [["K", "9d", 0.5, 0, 0.5], ["Pd", "3a", 0, 0, 0], ["Rh", "9e", 0.5, 0, 0], ["O", "6c", 0, 0, 0.2765], ["O", "18h", 0.1674, 0.8326, 0.6109]], "relaxed_in": "r²SCAN", "starting_structure": "a calculated one from the Alexandria database"}, "values": {"sites": {"K": {"Vzz_1e21_V_per_m2": -4.86, "asymmetry": 0.56, "Vzz_axis": "along c", "isotope": "39K", "quadrupole_coupling_size_MHz": 7.08, "highest_NQR_line_MHz": 3.72}, "Pd": {"Vzz_1e21_V_per_m2": null}, "Rh": {"Vzz_1e21_V_per_m2": -2.49, "asymmetry": 0.59}, "O1": {"Vzz_1e21_V_per_m2": -4.69, "asymmetry": 0.0, "isotope": "17O", "quadrupole_coupling_size_MHz": 2.9, "highest_NQR_line_MHz": 0.87}, "O2": {"Vzz_1e21_V_per_m2": -5.88, "asymmetry": 0.87, "isotope": "17O", "quadrupole_coupling_size_MHz": 3.64, "highest_NQR_line_MHz": 0.982}}}, "ground_state": {"method": "r²SCAN", "program": "dft", "energy_above_hull_meV_per_atom": 10, "magnetic_order": "none"}, "notes_on_the_results": {"notes": ["In 10²¹ V/m², Vzz comes out as +1.13 (asymmetry 0.00) at Pd. That isn't given as a value, since it's what is left of large parts that cancel, on which our codes have disagreed.", "Where the asymmetry is near 1, Vzz's sign and axis say little.", "The remaining notes are on the crystal's structure and ground state.", "In our tests on compounds of Rh, Ir, Pd, Pt or Au with oxygen or a halogen, so narrow a gap in r²SCAN was typically 45 to 65% narrower than HSE06's, which may itself be too wide."]}, "run_times": {"this_property": ["r²SCAN single point with electric field gradients (15 atoms, 6×6×6 k-mesh): 18 s on 4 vCPUs (Intel Xeon)."]}}